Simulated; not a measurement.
{"formula": "HfS3", "space_group": "P2_1/m", "property": "point defect", "of": {"defect": "P on S's site", "site": ["S", "2e", 0.0302, 0.25, 0.8277]}, "method": {"name": "HSE06 supercell at one k-point, with the atoms held where r²SCAN+rVV10 left them after a search in PBEsol, and corrected for its size", "program": "VASP 6.6.1, with our DFT code for the band gap and the permittivities, and pydefect 0.10.1 for the correction", "known_error": "Only two deep acceptors' levels were checked, which were 0.06 and 0.13 eV deeper than measured."}, "notes": ["Only the nearest neighbours are listed, so longer bonds may be left out.", "The remaining notes are on the crystal's structure and ground state.", "The gap in r²SCAN+rVV10 is typically 20 to 30% too narrow, by our tests."], "caution": "Some of these results are doubtful; see the notes after them.", "values": {"host_band_gap_eV": 1.97, "stable_charges": [3, 2, 1, 0, -1], "transition_levels": [{"charges": "+3/+2", "above_valence_band_eV": 0.37, "below_conduction_band_eV": 1.61}, {"charges": "+2/+1", "above_valence_band_eV": 0.39, "below_conduction_band_eV": 1.58}, {"charges": "+1/0", "above_valence_band_eV": 1.15, "below_conduction_band_eV": 0.82}, {"charges": "0/-1", "above_valence_band_eV": 1.27, "below_conduction_band_eV": 0.7}]}, "structure": {"cell": {"a": 5.104, "b": 3.596, "c": 8.987, "beta": 97.43}, "sites": [["Hf", "2e", 0.2149, 0.25, 0.3453], ["S", "2e", 0.0302, 0.25, 0.8277], ["S", "2e", 0.6233, 0.25, 0.8301], ["S", "2e", 0.7377, 0.25, 0.4466]], "relaxed_in": "r²SCAN+rVV10", "starting_structure": "a calculated one from the Materials Project"}, "ground_state": {"method": "r²SCAN+rVV10", "program": "our DFT code", "energy_above_hull_meV_per_atom": 0, "magnetic_order": "none"}, "notes_on_the_results": {"notes": ["Charges from +3 to −1 were calculated, in a supercell of 48 atoms whose images lie 9.7 Å apart. There, at one k-point, VASP relaxed 16 defect structures with PBEsol, and then, with r²SCAN+rVV10, the best at each charge that the defect held. A relaxation stops, often at its first step in the second functional, once it is predicted to gain under 4 meV more in the first or 8 meV in the second, and that gain is counted. One that runs out of steps may have up to 50 meV left. The size correction (after Kumagai and Oba) uses a static permittivity of 5.8 to 14.6 by axis. Of three sites it is on the one that is lowest at a charge of −1, by 0.03 and 0.70 eV in PBEsol. Its other charges were started only there, and on another site its levels may differ.", "VASP then ran HSE06 on five of the defect's structures and on the perfect cell, with the atoms held. Those are the states that were stable in r²SCAN or might become so, and the hybrid hasn't tested any other charge. The valence-band top is the perfect cell's highest level, moved by r²SCAN's step from its k-point to the true top, and the gap of 2.0 eV is HSE06's by our DFT code. These values leave out spin–orbit coupling, which hardly changes the ground state's gap.", "As the Fermi level rises through the gap, the defect's charge goes from +3 to +2, then +1, then 0, then −1. (+3/+2) lies 0.37 eV above the valence-band top and 1.61 eV below the conduction-band bottom. (+2/+1) lies 0.39 eV above the valence-band top and 1.58 eV below the conduction-band bottom. (+1/0) lies 1.15 eV above the valence-band top and 0.82 eV below the conduction-band bottom. (0/−1) lies 1.27 eV above the valence-band top and 0.70 eV below the conduction-band bottom.", "Counting from the valence-band top, the study from r²SCAN+rVV10's energies, in the same gap, has (+3/+2) at 0.21 eV; (+2/+1) at 0.42 eV; (+1/0) at 1.01 eV; (0/−1) at 1.25 eV.", "At a charge of −1, it has 1 S at 2.14 Å and 2 Hf at 2.56 Å, where S had 1 S at 2.08 Å and 2 Hf at 2.59 Å. At a charge of 0, with one unpaired electron and 46% of the atoms' spin on one P, it has 1 S at 2.07 Å, where S had 1 S at 2.08 Å. At a charge of +1, it has 2 S at 2.10 to 2.17 Å, where S had 1 S at 2.08 Å, and lies 0.7 Å off the site, and one S atom has moved 0.8 Å towards the defect's site. At a charge of +2, with one unpaired electron and 46% of the atoms' spin on one P, it has 2 S at 2.06 to 2.13 Å, where S had 1 S at 2.08 Å, and lies 0.8 Å off the site, and one S atom has moved 0.8 Å towards the defect's site. At a charge of +3, it has 3 S at 2.08 to 2.22 Å, where S had 1 S at 2.08 Å, and lies 1.2 Å off the site, and one S atom has moved 0.8 Å towards the defect's site.", "The charges +2 and 0 are stable by 0.06 eV at most, which is within this method's error, so they may not all be stable."]}, "run_times": {"this_property": ["Our DFT code, r²SCAN single point, 2 runs (8 atoms): 3 s (60 k-points) and 7 s (252 k-points) on 4 vCPUs (AMD EPYC).", "Our DFT code, r²SCAN single point with band energies, 4 runs (8 atoms): from 4 s (60 k-points, bands at 11 k-points) to 10 s (120 k-points, bands at 4 k-points) on 4 vCPUs, summing to 27 s.", "Our DFT code, HSE06 single point with band energies (8 atoms, 96 k-points, bands at 4 k-points): 96 s on 16 vCPUs (Intel Xeon).", "Our DFT code, r²SCAN DFPT Γ-point phonons, permittivity and Born charges with their ground state (8 atoms, 96 k-points, 640-point k-mesh for the field's response in a reduced basis): 3.9 min on 16 vCPUs (AMD EPYC).", "pydefect, finite-size charge corrections, 21 runs: 2 s each on 4 vCPUs (Intel Xeon), summing to 42 s.", "Its runs, timed or not, include those on the perfect crystal, and the semilocal search for the defect's structures."]}}